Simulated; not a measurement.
{"formula": "TiB", "space_group": "Pnma", "property": "relaxed structure and ground state", "method": {"name": "rev-vdW-DF2", "program": "VASP 6.6.1", "in_general": "The crystal is relaxed with density functional theory in VASP, a plane-wave PAW code, using rev-vdW-DF2, a nonlocal van der Waals functional, with spin. DFT starts from a learned potential's guess (PET-MAD or PET-OMat) where that lies near the starting structure, and from the starting structure too where the guess goes far. A few collinear magnetic orders are tried wherever a moment survives, and the relaxation keeps the starting symmetry unless such an order lowers it. All this is at 0 K, for perfectly ordered crystals, without zero-point energy, spin–orbit coupling or a Hubbard U. VASP gives the energies, forces and stresses, and our own optimiser moves the atoms and the cell, with the stress corrected for the finite cutoff."}, "values": {"volume_Å3_per_atom": 10.53, "density_g_per_cm3": 4.63, "formation_energy_eV_per_atom": -0.855, "band_gap_eV": 0.0, "magnetic_order": "none"}, "structure": {"cell": {"a": 6.091, "b": 3.043, "c": 4.547}, "sites": [["Ti", "4c", 0.177, 0.25, 0.1216], ["B", "4c", 0.0302, 0.25, 0.5997]], "relaxed_in": "rev-vdW-DF2", "starting_structure": "a measured one from the Crystallography Open Database", "before_relaxation": {"space_group": "Pnma", "cell": {"a": 6.12, "b": 3.06, "c": 4.56}, "sites": [["Ti", "4c", 0.177, 0.25, 0.123], ["B", "4c", 0.029, 0.25, 0.603]]}}, "measured": ["Measured at an unlisted temperature: a = 6.120 Å, b = 3.060 Å and c = 4.560 Å (Wyckoff, Crystal Structures, volume 1, 1963; COD 9008946). The relaxed volume is 1.3% smaller. In the measured cell, the relaxed fractional coordinates put every atom within 0.02 Å of its measured place."], "notes_on_the_results": {"notes": ["Relaxed TiB: space group Pnma, 8 atoms in the primitive cell, 10.53 Å³ per atom, 4.63 g/cm³", "Neighbours: Ti has 7 B (5 at 2.35, 1 at 2.37 and 1 at 2.54 Å) and 10 Ti at 2.86 to 3.26 Å. B has 2 B at 1.81 Å (114° apart) and 7 Ti (5 at 2.35, 1 at 2.37 and 1 at 2.54 Å).", "Formation energy: −0.855 eV per atom, from ω-Ti (space group P6/mmm; rev-vdW-DF2 puts this form 11 meV per atom lower than hcp Ti) and α-rhombohedral B (space group R-3m).", "Magnetism: no moments. No lower state came from starting with parallel spins.", "Band gap (rev-vdW-DF2): none, so it is a metal. The density of states at the Fermi level, averaged over about 0.1 eV, is 0.49 per eV per atom."]}, "run_times": {"this_calculation": ["VASP, rev-vdW-DF2 single point, 4 runs (8 atoms): from 30 s (280 k-points, spin-polarised, light settings) to 63 s (540 k-points) on 16 vCPUs, summing to 3.0 min.", "The learned potential PET-OMat, finite-difference Hessian to precondition DFT's relaxation (8 atoms): 9 s on 4 vCPUs (Intel Xeon).", "VASP, rev-vdW-DF2 relaxation (8 atoms, 240 k-points, 3 steps): 1.8 min on 16 vCPUs (AMD EPYC).", "VASP, rev-vdW-DF2 single point with band energies (8 atoms, 540 k-points, bands at 212 k-points): 2.1 min on 16 vCPUs (AMD EPYC).", "Together these used 1.9 vCPU-hours."]}}